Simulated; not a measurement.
{"material": "amorphous Si₀.₆La₀.₄O₁.₈ on GaN", "family": "amorphous insulators on GaN and silicon carbide", "design": {"channel": "GaN", "host": "Si", "guest": "La", "share": 0.4, "nitrogen": 0}, "what": "one periodic stack of amorphous Si₀.₆La₀.₄O₁.₈ and GaN(0001), with two interfaces", "formula": "Ga120La16H18N120O81Si24", "method": "Quenched from the melt with the learned potential PET-MAD, and partly relaxed in r²SCAN with the channel's inner planes held. The barriers use this stack's line-up, HSE06 edges for the channel, and dielectric-dependent PBE0 edges for the vibrating glass. The channel is two mirrored halves, whose backs are capped with hydrogen and face each other across a gap.", "check_against_measurements": {"summary": "Barriers for holes were compared with 18 photoemission values from three groups, mostly of simple oxides on GaN. A change of insulator within one group's values was 0.63 eV off, against 1.03 eV for predicting no change, but among the metal oxides alone it was hardly better than predicting no change. Barriers for electrons failed the same check (1.6 eV off, no better than no change), and oxynitrides, the interface's own dipole and the other properties are unchecked.", "properties": {"barrier for holes": {"bar": "missed, with an error in a change of 0.63 eV, where 0.5 was allowed and predicting no change gives 1.03", "least_change_taken_as_resolved": "0.65 eV"}}, "failed": {"barrier for electrons": "an error in a change of 1.63 eV, against a bar of 0.50 and 1.60 for predicting no change"}}, "known_limit": "Against 12 measured cases on GaN and SiC, ten of this method's conduction edges were within about 0.8 eV, as often high as low. MgO's was about 3 eV too low, and that of an oxide of Al and Ti 1.5 eV too high. So a change in the barrier for electrons between insulators was no better than predicting none.", "caveats": ["By our own rule, a cell is partly crystallised if its cations' strongest Bragg peak is over half a perfect crystal's. Glassy ones have 0.15 to 0.4 of it, and some lie between.", "The hybrid's gaps of these glasses can miss those of real films by about 2 eV either way. Silica's is 9.9 eV against a measured 8.9 (Afanas'ev and Stesmans, 2000), and MgO's barriers on GaN are 2.3 eV for holes and 0.1 for electrons, against a measured 1.2 and 2.8 (Supardan and colleagues, 2019)."], "against_photoemission": "This very pair wasn't compared. In the check's SiO₂ on GaN, the barrier for holes is within 0.1 eV of the median of 2 series of measurements (whose values span 1.2 eV). This design may miss by another amount.", "quench_ps": 13.8, "partly_crystallised": false, "strongest_bragg_peak_of_the_cations": 0.209, "barriers_ev": {"electrons": 3.569, "holes": 0.631}, "r2scan_gap_at_one_k_point_ev": 2.036, "largest_force_left_ev_angstrom": 0.265, "structure_from_learned_potential": {"lattice_angstrom": [[9.567, 5.524, 0.0], [-9.567, 5.524, 0.0], [0.0, 0.0, 47.744]], "sites_fractional": [["Ga", 0.0001, 0.4965, 0.5868], ["Ga", 0.1653, 0.8358, 0.5851], ["Ga", 0.0019, 0.0029, 0.5855], ["Ga", 0.1687, 0.3329, 0.5843], ["Ga", 0.3338, 0.6648, 0.5862], ["Ga", 0.335, 0.1649, 0.5883], ["Ga", 0.5018, 0.5004, 0.5881], ["Ga", 0.6611, 0.8279, 0.5864], ["Ga", 0.4973, 0.9974, 0.5863], ["Ga", 0.6756, 0.3344, 0.5888], ["Ga", 0.8392, 0.6729, 0.5881], ["Ga", 0.8329, 0.1637, 0.5873], ["N", 0.1661, 0.6665, 0.5755], ["N", 0.3321, 0.0009, 0.5731], ["N", 0.172, 0.1683, 0.5735], ["N", 0.3362, 0.5009, 0.5729], ["N", 0.4956, 0.8318, 0.5729], ["N", 0.5043, 0.3326, 0.5766], ["N", 0.6696, 0.6642, 0.5742], ["N", 0.8303, 0.9965, 0.5745], ["N", 0.6654, 0.1641, 0.5743], ["N", 0.8383, 0.5049, 0.5746], ["N", 0.0016, 0.836, 0.5724], ["N", 0.9998, 0.3318, 0.5731], ["Ga", 0.1666, 0.6664, 0.5331], ["Ga", 0.3334, 0.0007, 0.5326], ["Ga", 0.1679, 0.1665, 0.5327], ["Ga", 0.3345, 0.5005, 0.5325], ["Ga", 0.4995, 0.8334, 0.5325], ["Ga", 0.5008, 0.3333, 0.5341], ["Ga", 0.6673, 0.6661, 0.5334], ["Ga", 0.8326, 0.9996, 0.5332], ["Ga", 0.6665, 0.1666, 0.5334], ["Ga", 0.8337, 0.501, 0.5335], ["Ga", 0.9996, 0.8331, 0.5323], ["Ga", 0.9995, 0.333, 0.5326], ["N", 0.0, 0.5, 0.5199], ["N", 0.1667, 0.8333, 0.5199], ["N", 0.0, 0.0, 0.5199], ["N", 0.1667, 0.3333, 0.5199], ["N", 0.3333, 0.6667, 0.5199], ["N", 0.3333, 0.1667, 0.5199], ["N", 0.5, 0.5, 0.5199], ["N", 0.6667, 0.8333, 0.5199], ["N", 0.5, 0.0, 0.5199], ["N", 0.6667, 0.3333, 0.5199], ["N", 0.8333, 0.6667, 0.5199], ["N", 0.8333, 0.1667, 0.5199], ["Ga", 0.0, 0.5, 0.4789], ["Ga", 0.1667, 0.8333, 0.4789], ["Ga", 0.0, 0.0, 0.4789], ["Ga", 0.1667, 0.3333, 0.4789], ["Ga", 0.3333, 0.6667, 0.4789], ["Ga", 0.3333, 0.1667, 0.4789], ["Ga", 0.5, 0.5, 0.4789], ["Ga", 0.6667, 0.8333, 0.4789], ["Ga", 0.5, 0.0, 0.4789], ["Ga", 0.6667, 0.3333, 0.4789], ["Ga", 0.8333, 0.6667, 0.4789], ["Ga", 0.8333, 0.1667, 0.4789], ["N", 0.1667, 0.6667, 0.4655], ["N", 0.3333, 1.0, 0.4655], ["N", 0.1667, 0.1667, 0.4655], ["N", 0.3333, 0.5, 0.4655], ["N", 0.5, 0.8333, 0.4655], ["N", 0.5, 0.3333, 0.4655], ["N", 0.6667, 0.6667, 0.4655], ["N", 0.8333, 1.0, 0.4655], ["N", 0.6667, 0.1667, 0.4655], ["N", 0.8333, 0.5, 0.4655], ["N", 0.0, 0.8333, 0.4655], ["N", 1.0, 0.3333, 0.4655], ["Ga", 0.1667, 0.6667, 0.4245], ["Ga", 0.3333, 1.0, 0.4245], ["Ga", 0.1667, 0.1667, 0.4245], ["Ga", 0.3333, 0.5, 0.4245], ["Ga", 0.5, 0.8333, 0.4245], ["Ga", 0.5, 0.3333, 0.4245], ["Ga", 0.6667, 0.6667, 0.4245], ["Ga", 0.8333, 1.0, 0.4245], ["Ga", 0.6667, 0.1667, 0.4245], ["Ga", 0.8333, 0.5, 0.4245], ["Ga", 0.0, 0.8333, 0.4245], ["Ga", 1.0, 0.3333, 0.4245], ["N", 0.0, 0.5, 0.4111], ["N", 0.1667, 0.8333, 0.4111], ["N", 0.0, 0.0, 0.4111], ["N", 0.1667, 0.3333, 0.4111], ["N", 0.3333, 0.6667, 0.4111], ["N", 0.3333, 0.1667, 0.4111], ["N", 0.5, 0.5, 0.4111], ["N", 0.6667, 0.8333, 0.4111], ["N", 0.5, 0.0, 0.4111], ["N", 0.6667, 0.3333, 0.4111], ["N", 0.8333, 0.6667, 0.4111], ["N", 0.8333, 0.1667, 0.4111], ["Ga", 0.0, 0.5, 0.3701], ["Ga", 0.1667, 0.8333, 0.3701], ["Ga", 0.0, 0.0, 0.3701], ["Ga", 0.1667, 0.3333, 0.3701], ["Ga", 0.3333, 0.6667, 0.3701], ["Ga", 0.3333, 0.1667, 0.3701], ["Ga", 0.5, 0.5, 0.3701], ["Ga", 0.6667, 0.8333, 0.3701], ["Ga", 0.5, 0.0, 0.3701], ["Ga", 0.6667, 0.3333, 0.3701], ["Ga", 0.8333, 0.6667, 0.3701], ["Ga", 0.8333, 0.1667, 0.3701], ["N", 0.1667, 0.6667, 0.3567], ["N", 0.3333, 1.0, 0.3567], ["N", 0.1667, 0.1667, 0.3567], ["N", 0.3333, 0.5, 0.3567], ["N", 0.5, 0.8333, 0.3567], ["N", 0.5, 0.3333, 0.3567], ["N", 0.6667, 0.6667, 0.3567], ["N", 0.8333, 1.0, 0.3567], ["N", 0.6667, 0.1667, 0.3567], ["N", 0.8333, 0.5, 0.3567], ["N", 0.0, 0.8333, 0.3567], ["N", 1.0, 0.3333, 0.3567], ["H", 0.3333, 1.0, 0.3353], ["H", 0.1667, 0.1667, 0.3353], ["H", 0.3333, 0.5, 0.3353], ["H", 0.5, 0.8333, 0.3353], ["H", 0.6667, 0.6667, 0.3353], ["H", 0.6667, 0.1667, 0.3353], ["H", 0.8333, 0.5, 0.3353], ["H", 0.0, 0.8333, 0.3353], ["H", 1.0, 0.3333, 0.3353], ["Ga", 0.9997, 0.4972, 0.9983], ["Ga", 0.1584, 0.8238, 0.0043], ["Ga", 0.9959, 0.99, 0.9998], ["Ga", 0.1695, 0.3333, 0.9966], ["Ga", 0.3315, 0.6686, 0.9975], ["Ga", 0.3309, 0.1589, 0.9963], ["Ga", 0.4976, 0.4992, 0.9994], ["Ga", 0.6652, 0.8285, 0.006], ["Ga", 0.5068, 0.9984, 0.0043], ["Ga", 0.6621, 0.3288, 0.9995], ["Ga", 0.8305, 0.6639, 0.0035], ["Ga", 0.8354, 0.1635, 0.9997], ["N", 0.164, 0.659, 0.0141], ["N", 0.3332, 0.9944, 0.0128], ["N", 0.1645, 0.1618, 0.0111], ["N", 0.332, 0.5009, 0.0119], ["N", 0.4969, 0.8267, 0.0153], ["N", 0.4937, 0.3291, 0.0119], ["N", 0.6633, 0.6604, 0.0154], ["N", 0.8347, 0.9974, 0.0144], ["N", 0.6718, 0.1689, 0.0143], ["N", 0.8316, 0.4959, 0.0124], ["N", 0.9953, 0.8293, 0.016], ["N", 0.0013, 0.3305, 0.0116], ["Ga", 0.1666, 0.6644, 0.0545], ["Ga", 0.3333, 0.0006, 0.0545], ["Ga", 0.167, 0.1669, 0.053], ["Ga", 0.3328, 0.5002, 0.0533], ["Ga", 0.4979, 0.8311, 0.0556], ["Ga", 0.4985, 0.3325, 0.0535], ["Ga", 0.6657, 0.6647, 0.0558], ["Ga", 0.835, 0.0011, 0.0551], ["Ga", 0.6686, 0.1681, 0.0549], ["Ga", 0.8338, 0.4987, 0.0541], ["Ga", 0.9993, 0.8338, 0.0559], ["Ga", 0.0011, 0.3332, 0.0533], ["N", 0.0, 0.5, 0.0678], ["N", 0.1667, 0.8333, 0.0678], ["N", 0.0, 0.0, 0.0678], ["N", 0.1667, 0.3333, 0.0678], ["N", 0.3333, 0.6667, 0.0678], ["N", 0.3333, 0.1667, 0.0678], ["N", 0.5, 0.5, 0.0678], ["N", 0.6667, 0.8333, 0.0678], ["N", 0.5, 0.0, 0.0678], ["N", 0.6667, 0.3333, 0.0678], ["N", 0.8333, 0.6667, 0.0678], ["N", 0.8333, 0.1667, 0.0678], ["Ga", 0.0, 0.5, 0.1088], ["Ga", 0.1667, 0.8333, 0.1088], ["Ga", 0.0, 0.0, 0.1088], ["Ga", 0.1667, 0.3333, 0.1088], ["Ga", 0.3333, 0.6667, 0.1088], ["Ga", 0.3333, 0.1667, 0.1088], ["Ga", 0.5, 0.5, 0.1088], ["Ga", 0.6667, 0.8333, 0.1088], ["Ga", 0.5, 0.0, 0.1088], ["Ga", 0.6667, 0.3333, 0.1088], ["Ga", 0.8333, 0.6667, 0.1088], ["Ga", 0.8333, 0.1667, 0.1088], ["N", 0.1667, 0.6667, 0.1222], ["N", 0.3333, 1.0, 0.1222], ["N", 0.1667, 0.1667, 0.1222], ["N", 0.3333, 0.5, 0.1222], ["N", 0.5, 0.8333, 0.1222], ["N", 0.5, 0.3333, 0.1222], ["N", 0.6667, 0.6667, 0.1222], ["N", 0.8333, 1.0, 0.1222], ["N", 0.6667, 0.1667, 0.1222], ["N", 0.8333, 0.5, 0.1222], ["N", 0.0, 0.8333, 0.1222], ["N", 1.0, 0.3333, 0.1222], ["Ga", 0.1667, 0.6667, 0.1632], ["Ga", 0.3333, 1.0, 0.1632], ["Ga", 0.1667, 0.1667, 0.1632], ["Ga", 0.3333, 0.5, 0.1632], ["Ga", 0.5, 0.8333, 0.1632], ["Ga", 0.5, 0.3333, 0.1632], ["Ga", 0.6667, 0.6667, 0.1632], ["Ga", 0.8333, 1.0, 0.1632], ["Ga", 0.6667, 0.1667, 0.1632], ["Ga", 0.8333, 0.5, 0.1632], ["Ga", 0.0, 0.8333, 0.1632], ["Ga", 1.0, 0.3333, 0.1632], ["N", 0.0, 0.5, 0.1766], ["N", 0.1667, 0.8333, 0.1766], ["N", 0.0, 0.0, 0.1766], ["N", 0.1667, 0.3333, 0.1766], ["N", 0.3333, 0.6667, 0.1766], ["N", 0.3333, 0.1667, 0.1766], ["N", 0.5, 0.5, 0.1766], ["N", 0.6667, 0.8333, 0.1766], ["N", 0.5, 0.0, 0.1766], ["N", 0.6667, 0.3333, 0.1766], ["N", 0.8333, 0.6667, 0.1766], ["N", 0.8333, 0.1667, 0.1766], ["Ga", 0.0, 0.5, 0.2176], ["Ga", 0.1667, 0.8333, 0.2176], ["Ga", 0.0, 0.0, 0.2176], ["Ga", 0.1667, 0.3333, 0.2176], ["Ga", 0.3333, 0.6667, 0.2176], ["Ga", 0.3333, 0.1667, 0.2176], ["Ga", 0.5, 0.5, 0.2176], ["Ga", 0.6667, 0.8333, 0.2176], ["Ga", 0.5, 0.0, 0.2176], ["Ga", 0.6667, 0.3333, 0.2176], ["Ga", 0.8333, 0.6667, 0.2176], ["Ga", 0.8333, 0.1667, 0.2176], ["N", 0.1667, 0.6667, 0.231], ["N", 0.3333, 1.0, 0.231], ["N", 0.1667, 0.1667, 0.231], ["N", 0.3333, 0.5, 0.231], ["N", 0.5, 0.8333, 0.231], ["N", 0.5, 0.3333, 0.231], ["N", 0.6667, 0.6667, 0.231], ["N", 0.8333, 1.0, 0.231], ["N", 0.6667, 0.1667, 0.231], ["N", 0.8333, 0.5, 0.231], ["N", 0.0, 0.8333, 0.231], ["N", 1.0, 0.3333, 0.231], ["H", 0.3333, 1.0, 0.2524], ["H", 0.1667, 0.1667, 0.2524], ["H", 0.3333, 0.5, 0.2524], ["H", 0.5, 0.8333, 0.2524], ["H", 0.6667, 0.6667, 0.2524], ["H", 0.6667, 0.1667, 0.2524], ["H", 0.8333, 0.5, 0.2524], ["H", 0.0, 0.8333, 0.2524], ["H", 1.0, 0.3333, 0.2524], ["O", 0.8443, 0.5178, 0.869], ["O", 0.4817, 0.5112, 0.6262], ["Si", 0.6811, 0.0761, 0.8057], ["O", 0.6089, 0.341, 0.8445], ["O", 0.3325, 0.9625, 0.671], ["Si", 0.5433, 0.387, 0.7011], ["Si", 0.2657, 0.8381, 0.6969], ["O", 0.4154, 0.5659, 0.8233], ["O", 0.2065, 0.9154, 0.7179], ["O", 0.5594, 0.0711, 0.7451], ["Si", 0.9942, 0.8028, 0.9475], ["O", 0.3104, 0.6153, 0.6271], ["O", 0.6412, 0.9245, 0.7919], ["O", 0.5331, 0.5578, 0.9619], ["Si", 0.8506, 0.3186, 0.6397], ["Si", 0.953, 0.5113, 0.9298], ["La", 0.404, 0.165, 0.8288], ["La", 0.608, 0.0976, 0.6973], ["O", 0.8188, 0.1122, 0.9616], ["O", 0.0278, 0.0077, 0.6233], ["O", 0.1926, 0.8691, 0.7731], ["O", 0.1921, 0.3413, 0.9582], ["O", 0.4061, 0.5765, 0.8797], ["O", 0.9882, 0.9456, 0.9611], ["O", 0.4063, 0.3868, 0.6869], ["O", 0.8055, 0.1513, 0.89], ["La", 0.0098, 0.4731, 0.7096], ["O", 0.3098, 0.8089, 0.8975], ["Si", 0.6748, 0.6905, 0.9507], ["O", 0.2544, 0.4183, 0.78], ["O", 0.3776, 0.7608, 0.8465], ["O", 0.4038, 0.8444, 0.7107], ["Si", 0.0104, 0.8664, 0.6379], ["O", 0.5236, 0.059, 0.8072], ["Si", 0.3261, 0.9864, 0.6381], ["O", 0.8864, 0.7219, 0.6252], ["O", 0.5504, 0.9931, 0.8727], ["O", 0.569, 0.3851, 0.9133], ["O", 0.5952, 0.7884, 0.6219], ["O", 0.7581, 0.5922, 0.8239], ["O", 0.5194, 0.4191, 0.7344], ["La", 0.9868, 0.5976, 0.7868], ["O", 0.001, 0.4872, 0.9599], ["Si", 0.7673, 0.4606, 0.8389], ["La", 0.2298, 0.2346, 0.6625], ["La", 0.2765, 0.5325, 0.9244], ["O", 0.9819, 0.8872, 0.7455], ["O", 0.1458, 0.6895, 0.6858], ["O", 0.6338, 0.9472, 0.9205], ["O", 0.6368, 0.3197, 0.7693], ["Si", 0.1585, 0.2254, 0.8695], ["O", 0.3026, 0.2561, 0.855], ["O", 0.1755, 0.3195, 0.8977], ["Si", 0.6043, 0.4452, 0.7641], ["Si", 0.692, 0.219, 0.756], ["O", 0.016, 0.8934, 0.6705], ["O", 0.4936, 0.651, 0.7696], ["O", 0.7408, 0.3538, 0.6248], ["La", 0.9433, 0.3508, 0.8657], ["O", 0.9399, 0.6531, 0.9267], ["O", 0.7455, 0.5939, 0.7638], ["O", 0.0667, 0.5296, 0.9055], ["O", 0.6718, 0.8322, 0.9648], ["La", 0.4107, 0.8654, 0.7736], ["Si", 0.1681, 0.4677, 0.6395], ["La", 0.8359, 0.9788, 0.8588], ["Si", 0.1037, 0.846, 0.7451], ["O", 0.4494, 0.9732, 0.6235], ["O", 0.846, 0.3092, 0.6727], ["O", 0.6935, 0.7138, 0.9182], ["O", 0.8188, 0.6967, 0.9641], ["O", 0.013, 0.6745, 0.7375], ["O", 0.8693, 0.7745, 0.8658], ["O", 0.5749, 0.1489, 0.916], ["Si", 0.6464, 0.0708, 0.8996], ["O", 0.697, 0.7879, 0.7229], ["O", 0.6217, 0.7594, 0.8532], ["O", 0.4904, 0.4238, 0.7889], ["O", 0.6395, 0.3106, 0.9621], ["O", 0.8694, 0.4226, 0.8218], ["O", 0.4923, 0.6774, 0.6703], ["Si", 0.4544, 0.6672, 0.851], ["O", 0.027, 0.7433, 0.8288], ["O", 0.1084, 0.7873, 0.9669], ["O", 0.6911, 0.5173, 0.6922], ["O", 0.0136, 0.4259, 0.7609], ["La", 0.1435, 0.1392, 0.9318], ["O", 0.7712, 0.1891, 0.7809], ["Si", 0.8859, 0.7512, 0.8326], ["O", 0.1645, 0.8662, 0.6259], ["La", 0.7573, 0.8194, 0.7711], ["O", 0.2307, 0.5254, 0.7316], ["O", 0.7789, 0.2803, 0.7273], ["O", 0.328, 0.7026, 0.9597], ["La", 0.3298, 0.9162, 0.9417], ["O", 0.1757, 0.3395, 0.6232], ["La", 0.4596, 0.6262, 0.7153], ["Si", 0.6427, 0.3119, 0.9288], ["O", 0.3012, 0.9517, 0.8555], ["O", 0.3128, 0.1142, 0.9587], ["O", 0.3326, 0.1354, 0.6288], ["La", 0.8565, 0.7367, 0.7051], ["O", 0.7733, 0.1179, 0.8332], ["O", 0.8072, 0.3788, 0.9193], ["O", 0.5443, 0.9876, 0.9665], ["O", 0.1018, 0.8991, 0.9212], ["La", 0.6282, 0.5593, 0.882], ["Si", 0.6738, 0.9768, 0.9533], ["Si", 0.3857, 0.8805, 0.8679], ["O", 0.8474, 0.1847, 0.6251], ["La", 0.0672, 0.7596, 0.8804], ["O", 0.5217, 0.2347, 0.695], ["Si", 0.1806, 0.4966, 0.7643], ["Si", 0.4853, 0.6508, 0.6383], ["O", 0.1649, 0.4237, 0.6712], ["Si", 0.4143, 0.5203, 0.7913], ["O", 0.0509, 0.2393, 0.8483], ["O", 0.223, 0.6379, 0.7823], ["O", 0.8773, 0.8706, 0.8153], ["O", 0.0206, 0.4632, 0.6279], ["O", 0.0695, 0.065, 0.8816]]}, "structure_after_r2scan": {"lattice_angstrom": [[9.567, 5.524, 0.0], [-9.567, 5.524, 0.0], [0.0, 0.0, 47.744]], "sites_fractional": [["Ga", 0.9968, 0.4961, 0.5866], ["Ga", 0.1643, 0.8358, 0.5855], ["Ga", 0.9992, 0.0001, 0.5867], ["Ga", 0.166, 0.332, 0.5851], ["Ga", 0.3302, 0.6639, 0.5857], ["Ga", 0.3329, 0.1642, 0.5878], ["Ga", 0.4981, 0.4993, 0.5891], ["Ga", 0.6591, 0.8269, 0.587], ["Ga", 0.4963, 0.997, 0.5862], ["Ga", 0.671, 0.3333, 0.5885], ["Ga", 0.8388, 0.6707, 0.5882], ["Ga", 0.8307, 0.1644, 0.588], ["N", 0.1631, 0.666, 0.5751], ["N", 0.3306, 0.0001, 0.5728], ["N", 0.1685, 0.1668, 0.5739], ["N", 0.3343, 0.4999, 0.573], ["N", 0.494, 0.8308, 0.5728], ["N", 0.5015, 0.3333, 0.5763], ["N", 0.6675, 0.6624, 0.5748], ["N", 0.8285, 0.9964, 0.5751], ["N", 0.6638, 0.164, 0.5741], ["N", 0.8352, 0.5025, 0.5742], ["N", 0.0007, 0.8353, 0.5724], ["N", 0.9979, 0.3314, 0.5731], ["Ga", 0.1661, 0.6665, 0.5331], ["Ga", 0.3332, 0.0005, 0.5326], ["Ga", 0.1673, 0.1664, 0.5331], ["Ga", 0.3342, 0.5001, 0.5327], ["Ga", 0.4994, 0.8334, 0.5326], ["Ga", 0.5006, 0.3337, 0.5342], ["Ga", 0.667, 0.6657, 0.5338], ["Ga", 0.8324, 0.9997, 0.5337], ["Ga", 0.6664, 0.1666, 0.5334], ["Ga", 0.8335, 0.5008, 0.5334], ["Ga", 0.9996, 0.8333, 0.5325], ["Ga", 0.9993, 0.3328, 0.5328], ["N", 0.0, 0.5, 0.5199], ["N", 0.1667, 0.8333, 0.5199], ["N", 0.0, 0.0, 0.5199], ["N", 0.1667, 0.3333, 0.5199], ["N", 0.3333, 0.6667, 0.5199], ["N", 0.3333, 0.1667, 0.5199], ["N", 0.5, 0.5, 0.5199], ["N", 0.6667, 0.8333, 0.5199], ["N", 0.5, 0.0, 0.5199], ["N", 0.6667, 0.3333, 0.5199], ["N", 0.8333, 0.6667, 0.5199], ["N", 0.8333, 0.1667, 0.5199], ["Ga", 0.0, 0.5, 0.4789], ["Ga", 0.1667, 0.8333, 0.4789], ["Ga", 0.0, 0.0, 0.4789], ["Ga", 0.1667, 0.3333, 0.4789], ["Ga", 0.3333, 0.6667, 0.4789], ["Ga", 0.3333, 0.1667, 0.4789], ["Ga", 0.5, 0.5, 0.4789], ["Ga", 0.6667, 0.8333, 0.4789], ["Ga", 0.5, 0.0, 0.4789], ["Ga", 0.6667, 0.3333, 0.4789], ["Ga", 0.8333, 0.6667, 0.4789], ["Ga", 0.8333, 0.1667, 0.4789], ["N", 0.1667, 0.6667, 0.4655], ["N", 0.3333, 1.0, 0.4655], ["N", 0.1667, 0.1667, 0.4655], ["N", 0.3333, 0.5, 0.4655], ["N", 0.5, 0.8333, 0.4655], ["N", 0.5, 0.3333, 0.4655], ["N", 0.6667, 0.6667, 0.4655], ["N", 0.8333, 1.0, 0.4655], ["N", 0.6667, 0.1667, 0.4655], ["N", 0.8333, 0.5, 0.4655], ["N", 0.0, 0.8333, 0.4655], ["N", 1.0, 0.3333, 0.4655], ["Ga", 0.1667, 0.6667, 0.4245], ["Ga", 0.3333, 1.0, 0.4245], ["Ga", 0.1667, 0.1667, 0.4245], ["Ga", 0.3333, 0.5, 0.4245], ["Ga", 0.5, 0.8333, 0.4245], ["Ga", 0.5, 0.3333, 0.4245], ["Ga", 0.6667, 0.6667, 0.4245], ["Ga", 0.8333, 1.0, 0.4245], ["Ga", 0.6667, 0.1667, 0.4245], ["Ga", 0.8333, 0.5, 0.4245], ["Ga", 0.0, 0.8333, 0.4245], ["Ga", 1.0, 0.3333, 0.4245], ["N", 0.0, 0.5, 0.4111], ["N", 0.1667, 0.8333, 0.4111], ["N", 0.0, 0.0, 0.4111], ["N", 0.1667, 0.3333, 0.4111], ["N", 0.3333, 0.6667, 0.4111], ["N", 0.3333, 0.1667, 0.4111], ["N", 0.5, 0.5, 0.4111], ["N", 0.6667, 0.8333, 0.4111], ["N", 0.5, 0.0, 0.4111], ["N", 0.6667, 0.3333, 0.4111], ["N", 0.8333, 0.6667, 0.4111], ["N", 0.8333, 0.1667, 0.4111], ["Ga", 0.0, 0.5, 0.3701], ["Ga", 0.1667, 0.8333, 0.3701], ["Ga", 0.0, 0.0, 0.3701], ["Ga", 0.1667, 0.3333, 0.3701], ["Ga", 0.3333, 0.6667, 0.3701], ["Ga", 0.3333, 0.1667, 0.3701], ["Ga", 0.5, 0.5, 0.3701], ["Ga", 0.6667, 0.8333, 0.3701], ["Ga", 0.5, 0.0, 0.3701], ["Ga", 0.6667, 0.3333, 0.3701], ["Ga", 0.8333, 0.6667, 0.3701], ["Ga", 0.8333, 0.1667, 0.3701], ["N", 0.1667, 0.6667, 0.3567], ["N", 0.3333, 1.0, 0.3567], ["N", 0.1667, 0.1667, 0.3567], ["N", 0.3333, 0.5, 0.3567], ["N", 0.5, 0.8333, 0.3567], ["N", 0.5, 0.3333, 0.3567], ["N", 0.6667, 0.6667, 0.3567], ["N", 0.8333, 1.0, 0.3567], ["N", 0.6667, 0.1667, 0.3567], ["N", 0.8333, 0.5, 0.3567], ["N", 0.0, 0.8333, 0.3567], ["N", 1.0, 0.3333, 0.3567], ["H", 0.3333, 1.0, 0.3353], ["H", 0.1667, 0.1667, 0.3353], ["H", 0.3333, 0.5, 0.3353], ["H", 0.5, 0.8333, 0.3353], ["H", 0.6667, 0.6667, 0.3353], ["H", 0.6667, 0.1667, 0.3353], ["H", 0.8333, 0.5, 0.3353], ["H", 0.0, 0.8333, 0.3353], ["H", 1.0, 0.3333, 0.3353], ["Ga", 0.0012, 0.5019, 0.9979], ["Ga", 0.161, 0.8279, 0.0043], ["Ga", 0.9982, 0.9947, 0.0001], ["Ga", 0.1721, 0.3386, 0.997], ["Ga", 0.3336, 0.673, 0.9976], ["Ga", 0.3334, 0.164, 0.997], ["Ga", 0.5004, 0.5042, 0.9992], ["Ga", 0.6673, 0.8328, 0.0057], ["Ga", 0.5089, 0.0021, 0.0045], ["Ga", 0.6646, 0.3339, 0.9991], ["Ga", 0.833, 0.6682, 0.0033], ["Ga", 0.8372, 0.1678, 0.9999], ["N", 0.1653, 0.6625, 0.0142], ["N", 0.3358, 0.9982, 0.0131], ["N", 0.1664, 0.1662, 0.0116], ["N", 0.3352, 0.5057, 0.0122], ["N", 0.4996, 0.8307, 0.0155], ["N", 0.4966, 0.334, 0.0121], ["N", 0.6661, 0.6653, 0.0155], ["N", 0.8364, 0.0012, 0.0146], ["N", 0.6736, 0.1737, 0.0143], ["N", 0.8335, 0.5001, 0.0126], ["N", 0.9975, 0.8331, 0.0161], ["N", 0.0029, 0.3353, 0.0118], ["Ga", 0.1666, 0.6647, 0.0544], ["Ga", 0.3336, 0.0009, 0.0544], ["Ga", 0.1671, 0.1674, 0.053], ["Ga", 0.3333, 0.501, 0.0532], ["Ga", 0.4982, 0.8314, 0.0555], ["Ga", 0.499, 0.3333, 0.0533], ["Ga", 0.6659, 0.6652, 0.0556], ["Ga", 0.8352, 0.0014, 0.055], ["Ga", 0.6689, 0.169, 0.0547], ["Ga", 0.8339, 0.4993, 0.0539], ["Ga", 0.9993, 0.8339, 0.0558], ["Ga", 0.0013, 0.3341, 0.0532], ["N", 0.0, 0.5, 0.0678], ["N", 0.1667, 0.8333, 0.0678], ["N", 0.0, 0.0, 0.0678], ["N", 0.1667, 0.3333, 0.0678], ["N", 0.3333, 0.6667, 0.0678], ["N", 0.3333, 0.1667, 0.0678], ["N", 0.5, 0.5, 0.0678], ["N", 0.6667, 0.8333, 0.0678], ["N", 0.5, 0.0, 0.0678], ["N", 0.6667, 0.3333, 0.0678], ["N", 0.8333, 0.6667, 0.0678], ["N", 0.8333, 0.1667, 0.0678], ["Ga", 0.0, 0.5, 0.1088], ["Ga", 0.1667, 0.8333, 0.1088], ["Ga", 0.0, 0.0, 0.1088], ["Ga", 0.1667, 0.3333, 0.1088], ["Ga", 0.3333, 0.6667, 0.1088], ["Ga", 0.3333, 0.1667, 0.1088], ["Ga", 0.5, 0.5, 0.1088], ["Ga", 0.6667, 0.8333, 0.1088], ["Ga", 0.5, 0.0, 0.1088], ["Ga", 0.6667, 0.3333, 0.1088], ["Ga", 0.8333, 0.6667, 0.1088], ["Ga", 0.8333, 0.1667, 0.1088], ["N", 0.1667, 0.6667, 0.1222], ["N", 0.3333, 1.0, 0.1222], ["N", 0.1667, 0.1667, 0.1222], ["N", 0.3333, 0.5, 0.1222], ["N", 0.5, 0.8333, 0.1222], ["N", 0.5, 0.3333, 0.1222], ["N", 0.6667, 0.6667, 0.1222], ["N", 0.8333, 1.0, 0.1222], ["N", 0.6667, 0.1667, 0.1222], ["N", 0.8333, 0.5, 0.1222], ["N", 0.0, 0.8333, 0.1222], ["N", 1.0, 0.3333, 0.1222], ["Ga", 0.1667, 0.6667, 0.1632], ["Ga", 0.3333, 1.0, 0.1632], ["Ga", 0.1667, 0.1667, 0.1632], ["Ga", 0.3333, 0.5, 0.1632], ["Ga", 0.5, 0.8333, 0.1632], ["Ga", 0.5, 0.3333, 0.1632], ["Ga", 0.6667, 0.6667, 0.1632], ["Ga", 0.8333, 1.0, 0.1632], ["Ga", 0.6667, 0.1667, 0.1632], ["Ga", 0.8333, 0.5, 0.1632], ["Ga", 0.0, 0.8333, 0.1632], ["Ga", 1.0, 0.3333, 0.1632], ["N", 0.0, 0.5, 0.1766], ["N", 0.1667, 0.8333, 0.1766], ["N", 0.0, 0.0, 0.1766], ["N", 0.1667, 0.3333, 0.1766], ["N", 0.3333, 0.6667, 0.1766], ["N", 0.3333, 0.1667, 0.1766], ["N", 0.5, 0.5, 0.1766], ["N", 0.6667, 0.8333, 0.1766], ["N", 0.5, 0.0, 0.1766], ["N", 0.6667, 0.3333, 0.1766], ["N", 0.8333, 0.6667, 0.1766], ["N", 0.8333, 0.1667, 0.1766], ["Ga", 0.0, 0.5, 0.2176], ["Ga", 0.1667, 0.8333, 0.2176], ["Ga", 0.0, 0.0, 0.2176], ["Ga", 0.1667, 0.3333, 0.2176], ["Ga", 0.3333, 0.6667, 0.2176], ["Ga", 0.3333, 0.1667, 0.2176], ["Ga", 0.5, 0.5, 0.2176], ["Ga", 0.6667, 0.8333, 0.2176], ["Ga", 0.5, 0.0, 0.2176], ["Ga", 0.6667, 0.3333, 0.2176], ["Ga", 0.8333, 0.6667, 0.2176], ["Ga", 0.8333, 0.1667, 0.2176], ["N", 0.1667, 0.6667, 0.231], ["N", 0.3333, 1.0, 0.231], ["N", 0.1667, 0.1667, 0.231], ["N", 0.3333, 0.5, 0.231], ["N", 0.5, 0.8333, 0.231], ["N", 0.5, 0.3333, 0.231], ["N", 0.6667, 0.6667, 0.231], ["N", 0.8333, 1.0, 0.231], ["N", 0.6667, 0.1667, 0.231], ["N", 0.8333, 0.5, 0.231], ["N", 0.0, 0.8333, 0.231], ["N", 1.0, 0.3333, 0.231], ["H", 0.3333, 1.0, 0.2524], ["H", 0.1667, 0.1667, 0.2524], ["H", 0.3333, 0.5, 0.2524], ["H", 0.5, 0.8333, 0.2524], ["H", 0.6667, 0.6667, 0.2524], ["H", 0.6667, 0.1667, 0.2524], ["H", 0.8333, 0.5, 0.2524], ["H", 0.0, 0.8333, 0.2524], ["H", 1.0, 0.3333, 0.2524], ["O", 0.8574, 0.5524, 0.8683], ["O", 0.4639, 0.5022, 0.6279], ["Si", 0.6952, 0.1129, 0.8059], ["O", 0.6248, 0.382, 0.8438], ["O", 0.344, 0.9882, 0.6707], ["Si", 0.5225, 0.4201, 0.7049], ["Si", 0.2875, 0.8686, 0.6971], ["O", 0.4259, 0.5932, 0.8241], ["O", 0.2274, 0.9442, 0.7181], ["O", 0.5663, 0.1329, 0.7471], ["Si", 0.0024, 0.8172, 0.9475], ["O", 0.2986, 0.6131, 0.6257], ["O", 0.6513, 0.9574, 0.794], ["O", 0.5385, 0.5669, 0.9622], ["Si", 0.8389, 0.3224, 0.6397], ["Si", 0.9599, 0.5287, 0.9292], ["La", 0.4174, 0.2011, 0.8288], ["La", 0.6088, 0.1572, 0.6994], ["O", 0.8221, 0.1196, 0.9621], ["O", 0.0155, 0.9922, 0.6242], ["O", 0.2021, 0.8931, 0.7728], ["O", 0.1976, 0.3525, 0.9592], ["O", 0.414, 0.602, 0.8802], ["O", 0.9924, 0.956, 0.9618], ["O", 0.3735, 0.4143, 0.6992], ["O", 0.8158, 0.1703, 0.8913], ["La", 0.0365, 0.5049, 0.7103], ["O", 0.3168, 0.8373, 0.8969], ["Si", 0.6801, 0.6986, 0.9506], ["O", 0.2746, 0.4537, 0.7799], ["O", 0.385, 0.7861, 0.8466], ["O", 0.434, 0.8923, 0.7108], ["Si", 0.0102, 0.8561, 0.6384], ["O", 0.5398, 0.0997, 0.8071], ["Si", 0.3304, 0.994, 0.6374], ["O", 0.8928, 0.7091, 0.6249], ["O", 0.5612, 0.0155, 0.8728], ["O", 0.5735, 0.4008, 0.9128], ["O", 0.5884, 0.7792, 0.6219], ["O", 0.7833, 0.6263, 0.8204], ["O", 0.5296, 0.4024, 0.7385], ["La", 0.0017, 0.6292, 0.7866], ["O", 0.002, 0.5008, 0.9597], ["Si", 0.7852, 0.4956, 0.8377], ["La", 0.283, 0.2825, 0.6633], ["La", 0.2817, 0.546, 0.9242], ["O", 0.0008, 0.9213, 0.745], ["O", 0.1784, 0.7158, 0.6867], ["O", 0.639, 0.9603, 0.9204], ["O", 0.6946, 0.3881, 0.7753], ["Si", 0.1674, 0.2439, 0.8704], ["O", 0.3141, 0.2832, 0.8561], ["O", 0.1883, 0.3346, 0.8993], ["Si", 0.6263, 0.4824, 0.7656], ["Si", 0.7123, 0.2688, 0.7579], ["O", 0.0159, 0.872, 0.671], ["O", 0.5099, 0.6917, 0.7707], ["O", 0.7262, 0.3542, 0.625], ["La", 0.9468, 0.3719, 0.8651], ["O", 0.9497, 0.6722, 0.9265], ["O", 0.7491, 0.6386, 0.7594], ["O", 0.0754, 0.5456, 0.9057], ["O", 0.675, 0.8399, 0.9648], ["La", 0.4218, 0.9003, 0.7748], ["Si", 0.1549, 0.4666, 0.6392], ["La", 0.8443, 0.0053, 0.8574], ["Si", 0.1179, 0.8745, 0.7442], ["O", 0.4501, 0.9741, 0.6232], ["O", 0.8342, 0.3215, 0.6727], ["O", 0.7016, 0.7251, 0.9184], ["O", 0.8237, 0.7061, 0.9645], ["O", 0.0243, 0.7033, 0.7365], ["O", 0.8776, 0.8022, 0.8639], ["O", 0.5837, 0.1645, 0.917], ["Si", 0.6559, 0.0882, 0.9001], ["O", 0.7195, 0.8498, 0.7233], ["O", 0.6304, 0.7867, 0.8542], ["O", 0.5146, 0.4665, 0.7901], ["O", 0.6468, 0.3296, 0.9618], ["O", 0.8882, 0.4537, 0.8222], ["O", 0.4606, 0.6755, 0.6695], ["Si", 0.4635, 0.6944, 0.8516], ["O", 0.0471, 0.7815, 0.8282], ["O", 0.1159, 0.801, 0.9672], ["O", 0.6467, 0.5714, 0.6959], ["O", 0.0346, 0.4581, 0.7612], ["La", 0.1511, 0.1536, 0.9322], ["O", 0.787, 0.2168, 0.7799], ["Si", 0.9037, 0.7854, 0.8308], ["O", 0.1696, 0.8691, 0.626], ["La", 0.7759, 0.8672, 0.7706], ["O", 0.2569, 0.5821, 0.7335], ["O", 0.7904, 0.3316, 0.7282], ["O", 0.332, 0.7126, 0.9604], ["La", 0.3371, 0.9312, 0.9414], ["O", 0.1651, 0.3395, 0.6235], ["La", 0.4842, 0.6882, 0.7155], ["Si", 0.649, 0.3297, 0.9284], ["O", 0.317, 0.9855, 0.855], ["O", 0.3195, 0.1256, 0.9596], ["O", 0.3373, 0.1408, 0.6274], ["La", 0.8572, 0.7613, 0.7082], ["O", 0.7849, 0.1571, 0.8339], ["O", 0.813, 0.3987, 0.9185], ["O", 0.5487, 0.995, 0.967], ["O", 0.1117, 0.9183, 0.9222], ["La", 0.6338, 0.5773, 0.8808], ["Si", 0.6776, 0.9852, 0.9531], ["Si", 0.3957, 0.9087, 0.8674], ["O", 0.8362, 0.1878, 0.6256], ["La", 0.077, 0.7938, 0.8796], ["O", 0.5034, 0.2871, 0.6866], ["Si", 0.2017, 0.5357, 0.7655], ["Si", 0.4685, 0.648, 0.6381], ["O", 0.1535, 0.4325, 0.6711], ["Si", 0.4331, 0.5578, 0.7916], ["O", 0.0588, 0.2595, 0.85], ["O", 0.238, 0.6699, 0.7854], ["O", 0.895, 0.9065, 0.8142], ["O", 0.0089, 0.4645, 0.6275], ["O", 0.08, 0.082, 0.882]]}, "definitions": "The barrier for holes is the channel's valence edge less the insulator's, and that for electrons is the insulator's conduction edge less the channel's. By our own rule, the glass's valence edge passes over one filled level for every 20 anions, which in oxides usually puts it 0.2 to 0.7 eV under the highest, and with nitrogen can put it further. Its conduction edge passes over up to as many empty levels that are spread over fewer than ten atoms.", "run_times": ["r²SCAN and HSE06 on the channel's crystal (4 atoms): 11 s on 16 vCPUs (Intel Xeon).", "melt, quench and vibrations of the glass with PET-MAD, 6 runs (112 atoms): 1,949 to 2,708 s each on 4 vCPUs (AMD EPYC).", "r²SCAN relaxation of the glass in the DFT code, 6 runs (112 atoms): 209 to 543 s each on 16 vCPUs (AMD EPYC).", "levels of the glass in the DFT code, once with HSE06 and twice with dielectric-dependent PBE0, 6 runs (112 atoms): 307 to 638 s each on 16 vCPUs (AMD EPYC).", "melt and quench of the insulator on the channel with PET-MAD, 10 runs (289 atoms): 918 to 1,954 s each on 16 vCPUs (AMD EPYC, Intel Xeon).", "r²SCAN relaxation of the stack in the DFT code, 10 runs (379 atoms): 397 to 1,774 s each on 16 vCPUs (AMD EPYC, Intel Xeon)."]}